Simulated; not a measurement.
{"formula": "Ca2YRuO6", "space_group": "P2_1/c", "property": "infrared spectrum", "method": {"name": "r²SCAN, from the harmonic vibrations at Γ and the Born charges, with those charges from Berry phases, and with the electronic permittivity in HSE06", "program": "dft", "known_error": "In our tests of r²SCAN on 200 measured infrared and Raman lines of 41 crystals, half of the frequencies were within 1.6% and nine in ten within 7%, soft ones worst, but no intensity was compared with a measurement; none of those tests was on a magnet."}, "notes": ["In our tests HSE06's electronic permittivity was 5% below the measured one in MnO, and 7 to 25% below PBEsol+U's in four oxides.", "By symmetry, the optical modes are 12Ag + 12Bg, seen in Raman spectra alone; and 17Au + 16Bu, seen in infrared spectra alone.", "Only a few kinds of bond are examined in naming a mode's motion, so it may also stretch others.", "The magnetic order has less symmetry than the atoms, and the modes are averaged over its domains, so any splitting that it causes is left out.", "The lines are at their harmonic, transverse frequencies. Stability away from Γ wasn't calculated. Intensities are areas, averaged over directions and for a mole of the formula as it's written. A relative one has the largest as 100, and is null where symmetry forbids the line. Brackets give the direction of the field that is absorbed. Only the main shares of the kinetic energy are given.", "The remaining notes are on the crystal's structure and ground state.", "r²SCAN can choose the wrong magnetic order, or give one to a crystal that really has none."], "caution": "The crystal's structure or ground state is in some doubt; see the notes after the results.", "structure": {"cell": {"a": 5.54, "b": 5.765, "c": 9.664, "beta": 124.46}, "sites": [["Ca", "4e", 0.2653, 0.0569, 0.7486], ["Y", "2a", 0, 0, 0], ["Ru", "2d", 0.5, 0, 0.5], ["O", "4e", 0.159, 0.0442, 0.2686], ["O", "4e", 0.269, 0.6851, 0.0539], ["O", "4e", 0.3838, 0.2178, 0.0624]], "relaxed_in": "r²SCAN", "starting_structure": "a calculated one from the Alexandria database"}, "values": {"infrared_active_lines": 33, "strongest_line_cm-1": 509, "its_intensity_km_per_mol": 1828, "total_intensity_km_per_mol": 12531, "highest_polar_longitudinal_frequency_cm-1": 741, "lines": [{"frequency_cm-1": 101, "symmetry": "Au (∥ b)", "relative_intensity": 0, "raman_active": false, "kinetic_energy": "O 28%, Ru 28%, Y 26%"}, {"frequency_cm-1": 107, "symmetry": "Bu (⊥ b)", "relative_intensity": 9, "raman_active": false, "kinetic_energy": "O 33%, Y 32%, Ru 25%"}, {"frequency_cm-1": 127, "symmetry": "Au (∥ b)", "relative_intensity": 1, "raman_active": false, "kinetic_energy": "Y 40%, Ca 32%, Ru 17%"}, {"frequency_cm-1": 142, "symmetry": "Ag", "relative_intensity": null, "raman_active": true, "kinetic_energy": "Ca 68%, O 32%"}, {"frequency_cm-1": 145, "symmetry": "Bu (⊥ b)", "relative_intensity": 5, "raman_active": false, "kinetic_energy": "Ca 45%, Y 29%, O 16%"}, {"frequency_cm-1": 147, "symmetry": "Ag", "relative_intensity": null, "raman_active": true, "kinetic_energy": "O 73%, Ca 27%", "motion": "turns RuO₆ groups"}, {"frequency_cm-1": 147, "symmetry": "Au (∥ b)", "relative_intensity": 1, "raman_active": false, "kinetic_energy": "Y 36%, Ru 30%, Ca 24%"}, {"frequency_cm-1": 152, "symmetry": "Bg", "relative_intensity": null, "raman_active": true, "kinetic_energy": "O 68%, Ca 32%", "motion": "turns RuO₆ groups"}, {"frequency_cm-1": 164, "symmetry": "Bu (⊥ b)", "relative_intensity": 12, "raman_active": false, "kinetic_energy": "Ca 55%, Ru 21%"}, {"frequency_cm-1": 167, "symmetry": "Au (∥ b)", "relative_intensity": 0, "raman_active": false, "kinetic_energy": "Ca 69%"}, {"frequency_cm-1": 184, "symmetry": "Bg", "relative_intensity": null, "raman_active": true, "kinetic_energy": "Ca 80%, O 20%"}, {"frequency_cm-1": 189, "symmetry": "Ag", "relative_intensity": null, "raman_active": true, "kinetic_energy": "Ca 92%"}, {"frequency_cm-1": 198, "symmetry": "Au (∥ b)", "relative_intensity": 18, "raman_active": false, "kinetic_energy": "O 36%, Y 33%, Ru 24%"}, {"frequency_cm-1": 199, "symmetry": "Bu (⊥ b)", "relative_intensity": 18, "raman_active": false, "kinetic_energy": "Ca 58%, O 27%"}, {"frequency_cm-1": 215, "symmetry": "Bg", "relative_intensity": null, "raman_active": true, "kinetic_energy": "O 51%, Ca 49%"}, {"frequency_cm-1": 218, "symmetry": "Bg", "relative_intensity": null, "raman_active": true, "kinetic_energy": "Ca 55%, O 45%"}, {"frequency_cm-1": 218, "symmetry": "Bu (⊥ b)", "relative_intensity": 40, "raman_active": false, "kinetic_energy": "Y 61%, O 22%"}, {"frequency_cm-1": 221, "symmetry": "Au (∥ b)", "relative_intensity": 0, "raman_active": false, "kinetic_energy": "Ca 59%, Y 27%"}, {"frequency_cm-1": 228, "symmetry": "Bu (⊥ b)", "relative_intensity": 39, "raman_active": false, "kinetic_energy": "Y 64%, O 21%"}, {"frequency_cm-1": 239, "symmetry": "Au (∥ b)", "relative_intensity": 4, "raman_active": false, "kinetic_energy": "O 69%, Ca 16%", "motion": "bends RuO₆ groups"}, {"frequency_cm-1": 244, "symmetry": "Au (∥ b)", "relative_intensity": 24, "raman_active": false, "kinetic_energy": "Y 45%, O 25%, Ru 24%"}, {"frequency_cm-1": 249, "symmetry": "Bg", "relative_intensity": null, "raman_active": true, "kinetic_energy": "O 52%, Ca 48%"}, {"frequency_cm-1": 251, "symmetry": "Ag", "relative_intensity": null, "raman_active": true, "kinetic_energy": "Ca 51%, O 49%"}, {"frequency_cm-1": 254, "symmetry": "Ag", "relative_intensity": null, "raman_active": true, "kinetic_energy": "O 52%, Ca 48%"}, {"frequency_cm-1": 274, "symmetry": "Bu (⊥ b)", "relative_intensity": 2, "raman_active": false, "kinetic_energy": "Ca 41%, O 25%, Y 25%"}, {"frequency_cm-1": 277, "symmetry": "Au (∥ b)", "relative_intensity": 2, "raman_active": false, "kinetic_energy": "O 70%", "motion": "bends RuO₆ groups"}, {"frequency_cm-1": 299, "symmetry": "Au (∥ b)", "relative_intensity": 9, "raman_active": false, "kinetic_energy": "O 65%, Ca 16%", "motion": "bends RuO₆ groups"}, {"frequency_cm-1": 300, "symmetry": "Bg", "relative_intensity": null, "raman_active": true, "kinetic_energy": "O 75%, Ca 25%", "motion": "turns RuO₆ groups"}, {"frequency_cm-1": 302, "symmetry": "Bu (⊥ b)", "relative_intensity": 1, "raman_active": false, "kinetic_energy": "O 77%, Ru 16%", "motion": "bends RuO₆ groups"}, {"frequency_cm-1": 305, "symmetry": "Ag", "relative_intensity": null, "raman_active": true, "kinetic_energy": "O 92%", "motion": "turns RuO₆ groups"}, {"frequency_cm-1": 315, "symmetry": "Bu (⊥ b)", "relative_intensity": 0, "raman_active": false, "kinetic_energy": "O 65%, Ru 19%, Ca 15%", "motion": "bends RuO₆ groups"}, {"frequency_cm-1": 344, "symmetry": "Au (∥ b)", "relative_intensity": 11, "raman_active": false, "kinetic_energy": "O 82%", "motion": "bends RuO₆ groups"}, {"frequency_cm-1": 361, "symmetry": "Au (∥ b)", "relative_intensity": 44, "raman_active": false, "kinetic_energy": "O 48%, Ru 43%", "motion": "bends RuO₆ groups"}, {"frequency_cm-1": 366, "symmetry": "Ag", "relative_intensity": null, "raman_active": true, "kinetic_energy": "O 95%", "motion": "bends RuO₆ groups"}, {"frequency_cm-1": 371, "symmetry": "Bu (⊥ b)", "relative_intensity": 13, "raman_active": false, "kinetic_energy": "O 56%, Ru 27%", "motion": "bends RuO₆ groups"}, {"frequency_cm-1": 377, "symmetry": "Bu (⊥ b)", "relative_intensity": 46, "raman_active": false, "kinetic_energy": "O 70%, Ru 24%", "motion": "bends RuO₆ groups"}, {"frequency_cm-1": 380, "symmetry": "Bg", "relative_intensity": null, "raman_active": true, "kinetic_energy": "O 93%", "motion": "bends RuO₆ groups"}, {"frequency_cm-1": 393, "symmetry": "Bu (⊥ b)", "relative_intensity": 65, "raman_active": false, "kinetic_energy": "O 68%, Ru 24%", "motion": "bends RuO₆ groups"}, {"frequency_cm-1": 415, "symmetry": "Ag", "relative_intensity": null, "raman_active": true, "kinetic_energy": "O 100%", "motion": "bends RuO₆ groups"}, {"frequency_cm-1": 420, "symmetry": "Au (∥ b)", "relative_intensity": 10, "raman_active": false, "kinetic_energy": "O 70%, Ru 21%", "motion": "bends RuO₆ groups"}, {"frequency_cm-1": 422, "symmetry": "Ag", "relative_intensity": null, "raman_active": true, "kinetic_energy": "O 100%", "motion": "bends RuO₆ groups"}, {"frequency_cm-1": 422, "symmetry": "Bg", "relative_intensity": null, "raman_active": true, "kinetic_energy": "O 98%", "motion": "bends RuO₆ groups"}, {"frequency_cm-1": 423, "symmetry": "Bu (⊥ b)", "relative_intensity": 3, "raman_active": false, "kinetic_energy": "O 83%", "motion": "bends RuO₆ groups"}, {"frequency_cm-1": 439, "symmetry": "Au (∥ b)", "relative_intensity": 0, "raman_active": false, "kinetic_energy": "O 90%", "motion": "bends RuO₆ groups"}, {"frequency_cm-1": 451, "symmetry": "Bg", "relative_intensity": null, "raman_active": true, "kinetic_energy": "O 100%", "motion": "bends RuO₆ groups"}, {"frequency_cm-1": 497, "symmetry": "Bu (⊥ b)", "relative_intensity": 61, "raman_active": false, "kinetic_energy": "O 93%", "motion": "stretches Ru–O antisymmetrically"}, {"frequency_cm-1": 509, "symmetry": "Au (∥ b)", "relative_intensity": 100, "raman_active": false, "kinetic_energy": "O 92%", "motion": "stretches Ru–O antisymmetrically"}, {"frequency_cm-1": 517, "symmetry": "Bu (⊥ b)", "relative_intensity": 63, "raman_active": false, "kinetic_energy": "O 92%", "motion": "stretches Ru–O antisymmetrically"}, {"frequency_cm-1": 533, "symmetry": "Au (∥ b)", "relative_intensity": 14, "raman_active": false, "kinetic_energy": "O 85%", "motion": "stretches Ru–O antisymmetrically"}, {"frequency_cm-1": 542, "symmetry": "Bu (⊥ b)", "relative_intensity": 69, "raman_active": false, "kinetic_energy": "O 88%", "motion": "stretches Ru–O antisymmetrically"}, {"frequency_cm-1": 549, "symmetry": "Ag", "relative_intensity": null, "raman_active": true, "kinetic_energy": "O 100%", "motion": "stretches Ru–O antisymmetrically"}, {"frequency_cm-1": 558, "symmetry": "Au (∥ b)", "relative_intensity": 0, "raman_active": false, "kinetic_energy": "O 82%, Ru 17%", "motion": "stretches Ru–O antisymmetrically"}, {"frequency_cm-1": 564, "symmetry": "Bg", "relative_intensity": null, "raman_active": true, "kinetic_energy": "O 100%", "motion": "stretches Ru–O antisymmetrically"}, {"frequency_cm-1": 571, "symmetry": "Ag", "relative_intensity": null, "raman_active": true, "kinetic_energy": "O 100%", "motion": "stretches Ru–O antisymmetrically"}, {"frequency_cm-1": 671, "symmetry": "Bg", "relative_intensity": null, "raman_active": true, "kinetic_energy": "O 98%", "motion": "stretches Ru–O antisymmetrically"}, {"frequency_cm-1": 725, "symmetry": "Bg", "relative_intensity": null, "raman_active": true, "kinetic_energy": "O 100%", "motion": "stretches Ru–O symmetrically"}, {"frequency_cm-1": 738, "symmetry": "Ag", "relative_intensity": null, "raman_active": true, "kinetic_energy": "O 100%", "motion": "stretches Ru–O symmetrically"}]}, "ground_state": {"method": "r²SCAN", "program": "dft", "energy_above_hull_meV_per_atom": 8, "magnetic_order": "antiferromagnetic"}, "notes_on_the_results": {"notes": ["The Born charges, as means over directions and each element's atoms, are 2.43 for Ca, 4.94 for Y, 6.12 for Ru and −2.65 for O. A line's dipole needn't follow from the mean Born charges, since their principal values run from −4.64 to −1.57 for O.", "The remaining notes are on the crystal's structure and ground state.", "Without a U, the gap in r²SCAN of a compound with moments on an open d shell can be several times too narrow.", "The ground state leaves out spin–orbit coupling, which is strong on Ru, and can change or remove the moments, and with them the order and any gap."]}, "run_times": {"this_property": ["r²SCAN finite-difference Γ-point phonons with their ground state (40 atoms, 48 k-points, spin-polarised): 1.8 h on 16 vCPUs (Intel Xeon).", "r²SCAN single point with Berry-phase polarisation, 61 runs (40 atoms, 5×5×5 k-mesh, spin-polarised): 96 s to 6.1 min each on 16 vCPUs, summing to 3.5 h.", "HSE06 single point (40 atoms, 16 k-points, spin-polarised): 3.3 min on 16 vCPUs (Intel Xeon).", "HSE06 DFPT permittivity and Born charges with their ground state (40 atoms, 16 k-points, further k-points of its own for the field's response, spin-polarised): 49 min on 32 vCPUs (Intel Xeon).", "Together these used 111 vCPU-hours."]}}